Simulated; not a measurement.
{"formula": "Ba3Zn5Sc2O11", "space_group": "F-43m", "property": "spin–orbit splittings at the band edges", "method": {"name": "r²SCAN with spin–orbit coupling", "program": "dft", "known_error": "In our tests on 11 semiconductors with no atom heavier than tellurium, r²SCAN's split-off energies were typically 5% under the measured ones (in Carrier and Wei, arXiv:cond-mat/0403409), while its gaps are usually too narrow, and its spin splittings have had only one test against measurement (Sakano et al., arXiv:1205.3005)."}, "notes": ["The bands, and so the gap, were made self-consistent with spin–orbit coupling, with no atom moved.", "The remaining notes are on the crystal's structure and ground state.", "The gap in r²SCAN is typically 20 to 30% too narrow, by our tests."], "values": {"r²SCAN_gap_without_the_coupling_eV": 3.04, "r²SCAN_gap_with_the_coupling_eV": 3.03, "valence_top_at": "Γ", "conduction_bottom_at": "Γ", "valence_split_off_energy_eV": 0.009, "valence_spin_splitting_meV": 0, "valence_spin_splitting_coefficient_α_eV_Å": "under 0.05", "conduction_spin_splitting_meV": 0, "conduction_spin_splitting_coefficient_α_eV_Å": "under 0.05"}, "structure": {"cell": {"a": 13.262}, "sites": [["Ba", "24f", 0.2065, 0, 0], ["Zn", "16e", 0.4163, 0.4163, 0.4163], ["Zn", "24g", 0.0804, 0.25, 0.25], ["Sc", "16e", 0.6662, 0.6662, 0.6662], ["O", "4a", 0, 0, 0], ["O", "4b", 0.5, 0.5, 0.5], ["O", "16e", 0.1578, 0.1578, 0.1578], ["O", "16e", 0.8272, 0.8272, 0.8272], ["O", "48h", 0.1656, 0.1656, 0.5055]], "relaxed_in": "r²SCAN", "starting_structure": "a guess, made by putting other elements into another crystal's structure, and relaxing or resizing it with learned potentials"}, "ground_state": {"method": "r²SCAN", "program": "dft", "energy_above_hull_meV_per_atom": 0, "magnetic_order": "none"}, "notes_on_the_results": {"notes": ["Without the coupling, the valence edge at Γ is a threefold level. With it, the edge there is twofold, counting spins, and a fourfold level lies 9.2 meV lower, which is the split-off energy. The coupling has the reverse of its sign in p orbitals, so papers often give this energy a minus sign.", "Without the coupling, the conduction edge isn't a threefold level that lies clear of the other bands, so it gets no split-off energy.", "Spins at the valence edge: the band's two branches lie within 1 meV of each other. Near Γ they have no splitting that is linear in k, or one with a coefficient under 0.05 eV Å.", "Spins at the conduction edge: the band's two branches lie within 1 meV of each other. Near Γ they have no splitting that is linear in k, or one with a coefficient under 0.05 eV Å."]}, "run_times": {"this_property": ["r²SCAN+SOC single point with band energies (42 atoms, 16 k-points, with a search for the band edges over many further k-points): 3.7 min on 16 vCPUs (AMD EPYC)."]}}